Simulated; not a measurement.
{"formula": "Bi3GaS6", "space_group": "Cmc2_1", "property": "point defect", "of": {"defect": "interstitial Bi"}, "method": {"name": "HSE06 supercell at one k-point, with the atoms held where r²SCAN+rVV10 left them after a search in PBEsol, and corrected for its size", "program": "VASP 6.6.1, with our DFT code for the band gap and the permittivities, and pydefect 0.10.1 for the correction"}, "notes": ["Charges from +3 to +1 were calculated, in a supercell of 60 atoms whose images lie 10.9 Å apart. There, at one mean-value k-point, away from Γ, VASP relaxed twelve defect structures with PBEsol, and then, with r²SCAN+rVV10, the best at each charge that the defect held. A relaxation stops, often at its first step in the second functional, once it is predicted to gain under 4 meV more in the first or 8 meV in the second, and that gain is counted. One that runs out of steps may have up to 50 meV left. The size correction (after Kumagai and Oba) uses a static permittivity of 40 to 90 by axis.", "Only its likeliest places were calculated, so a lower one may have been missed. Only the nearest neighbours are listed, so longer bonds may be left out.", "The remaining notes are on the crystal's structure and ground state.", "Without spin–orbit coupling, the gap in r²SCAN+rVV10 of a compound of Pb, Bi or Po can be far wider than the real one, as it is in PbTe and Bi₂Te₃.", "With spin–orbit coupling a gap in r²SCAN+rVV10 is usually too narrow, so it needn't be nearer the real one than the gap without."], "caution": "Some of these results are doubtful; see the notes after them.", "structure": {"cell": {"a": 10.984, "b": 13.597, "c": 6.538}, "sites": [["Bi", "4a", 0, 0.1019, 0], ["Bi", "8b", 0.1861, 0.3959, 0.0706], ["Ga", "4a", 0, 0.3022, 0.6146], ["S", "4a", 0, 0.2798, 0.2744], ["S", "4a", 0, 0.4553, 0.7572], ["S", "8b", 0.1608, 0.028, 0.2877], ["S", "8b", 0.1639, 0.2353, 0.7826]], "relaxed_in": "r²SCAN+rVV10", "starting_structure": "a calculated one from the Alexandria database"}, "values": {"host_band_gap_eV": 2.14, "stable_charges": null, "transition_levels": [{"charges": "+3/+1", "above_valence_band_eV": 1.47, "below_conduction_band_eV": 0.67}, {"charges": "+1/0", "above_valence_band_eV": null, "below_conduction_band_eV": null}]}, "ground_state": {"method": "r²SCAN+rVV10", "program": "our DFT code", "energy_above_hull_meV_per_atom": 34, "magnetic_order": "none"}, "notes_on_the_results": {"notes": ["VASP then ran HSE06 on three of the defect's structures and on the perfect cell, with the atoms held. Those are the states that were stable in r²SCAN or might become so, and the hybrid hasn't tested any other charge. The valence-band top is the perfect cell's highest level, moved by r²SCAN's step from its k-point to the true top, and the gap of 2.1 eV is HSE06's by our DFT code. These values leave out spin–orbit coupling, which narrows the ground state's gap by 0.51 eV.", "The study in r²SCAN has these doubts. A separate search, for the crystal's doping limits, found this defect lower, with a formation energy at the valence-band top of −3.52 eV at a charge of +5. So which charges are stable isn't settled, nor is any level or energy that this undercuts. No charge more negative than +1 was calculated. The defect may rearrange again to take more carriers, so which of those are stable isn't known. The hybrid ran only on its structures, so a level beside a charge of +5 and 0 isn't settled here either.", "As the Fermi level rises through the gap, the defect's charge seems to go from +3 to +1, then 0. (+3/+1) lies 1.47 eV above the valence-band top and 0.67 eV below the conduction-band bottom. It takes more than one electron at once (negative U), and there the charge +2 lies 0.43 eV higher. (+1/0) is shallow: no supercell had that charge, and a hydrogen-like model with a calculated band mass of 0.39 free-electron masses binds it by under 0.01 eV. No negative state was found to be stable in the gap.", "Counting from the valence-band top, the study from r²SCAN+rVV10's energies, in the same gap, has (+3/+1) at 1.46 eV; (+1/0) shallow, under 0.01 eV from the conduction-band bottom by a hydrogen-like model. Not all of that study's levels are settled.", "At a charge of +3, it has 3 S at 2.55 to 2.64 Å and 1 Ga at 3.03 Å. At a charge of +1, it has 4 S at 2.62 to 3.16 Å and 1 Bi at 3.06 Å, and one Bi atom has moved 1.5 Å away from it.", "No run was made at a charge of 0, so a deeper state there isn't ruled out. No run was made at a negative charge, since the search stops where PBEsol shows no level of the defect's own for more electrons, so such a state isn't ruled out. The search stops at a charge of +3, though the defect has more electrons to lose. So a level may be missing where the Fermi level is low."], "on_the_method": {"known_error": "This sort of defect wasn't checked systematically, but donors' levels deeper than 0.1 eV were 0.3 eV from measured ones on average, and anion vacancies' 0.5 eV."}}, "run_times": {"this_property": ["Our DFT code, r²SCAN single point, 2 runs (20 atoms): 16 s (24 k-points) and 53 s (90 k-points) on 4 vCPUs (AMD EPYC).", "Our DFT code, r²SCAN single point with band energies, 2 runs (20 atoms, 24 k-points): 20 s (bands at 36 k-points) and 21 s (bands at 50 k-points) on 16 vCPUs (AMD EPYC).", "Our DFT code, r²SCAN single point with band energies (20 atoms, 24 k-points, bands at 7 k-points): 23 s on 4 vCPUs (AMD EPYC).", "Our DFT code, HSE06 single point with band energies (20 atoms, 36 k-points, bands at 6 k-points): 2.6 min on 32 vCPUs (Intel Xeon).", "Our DFT code, r²SCAN single point with band energies (20 atoms, 54 k-points, bands at 4 k-points): 37 s on 4 vCPUs (Intel Xeon).", "Our DFT code, r²SCAN DFPT Γ-point phonons, permittivity and Born charges with their ground state (20 atoms, 36 k-points, further k-points of its own for the field's response): 2.5 min on 16 vCPUs (Intel Xeon).", "Our DFT code, r²SCAN DFPT Γ-point phonons with their ground state (20 atoms, 120 k-points): 8.0 min on 16 vCPUs (Intel Xeon).", "pydefect, finite-size charge corrections, 18 runs: 2 to 3 s each on 4 vCPUs, summing to 39 s.", "Its runs, timed or not, include those on the perfect crystal, and the semilocal search for the defect's structures."]}}